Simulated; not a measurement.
{"film": "amorphous Ga–Zn oxide (Ga:Zn = 1:5)", "defect": "one added H", "series": "Added H atoms in amorphous Ga–Zn oxide (Ga:Zn = 1:5), from site to site", "method": "Plane-wave PAW DFT in our DFT code, at the one k-point (¼, ¼, ¼) and at the film's own fixed lattice. r²SCAN found the structures, with the middle of a smooth cutoff at 330 eV in the searches and then at 540 eV. HSE06, DD-PBE0 and HISS are single points at those structures, at 510 eV. DD-PBE0 has 1/ε∞ = 0.288 of exact exchange, by the film's calculated ε∞, and HISS is a double range-separated hybrid. An even number of electrons was relaxed without spin, and then tested for a lower magnetic state in r²SCAN, but in the hybrids only at saddles with a narrow gap. \"HSE06, relaxed\" is no single point, but has each structure converged again in HSE06. At each charge DFT relaxed starting structures about the site, and for a full shell that stayed there a learned potential proposed more. The lowest form at the site was taken, which needn't be the lowest in the cell. Where hops were searched, it then settled, step by step, into any lower minimum that it reaches with its electrons kept, either over less than 0.2 eV or, if that minimum is no hop away, by a way no higher than its lowest hop. Values are for the settled form unless they say otherwise. H was searched throughout one sphere, of radius 3.5 Å about an O, so its forms lie at different places. At +1 it's a hydroxyl. At −1 it was searched as H⁻ on metal, and separately as a hydroxyl beside two electrons that metals trap within 4.2 Å of the H, and a level takes the lower of those in each method unless it says otherwise. That second search mostly began by drawing two metals together as the O between them made way. It had no learned potential, hops or settling, so how fast its form arises is unknown, and charge 0 wasn't started from it. A formation energy has the Fermi level at the conduction edge, counts O from ½O₂ and H from ½H₂ at rest, and has Kumagai and Oba's correction for a charge's images. A level (q/q′) is the Fermi level at which those charges tie. Levels are counted from the same method's conduction edge in the perfect cell, with its atoms at rest, so a negative one is in the gap and a positive one in the band. That edge is at Γ, from a 2×2×2 mesh. Electrons that spread over more than a quarter of the atoms are the band's, and give no value. Atoms' shares and charges, lengths and harmonic wavenumbers are r²SCAN's. A free energy adds the ideal gas and three modes for each atom that comes or goes, and no other change in the film's vibrations or edges. To see whether the glass itself had relaxed, each full shell's form was undone, with any missing O put back in the best of up to 25 holes. A form one hop away wasn't, and may include such a gain. It's the end of one of the lowest few hops, and others may end lower. In, Ga and Zn count as bonded to O within 2.65, 2.35 and 2.5 Å, and to H within 2.45, 2.2 and 2.25. A bond to O is broken or made if it passes that by 0.15 Å on both sides. Coordinates are in Å from the O, the vacant site, the H or the middle of two H.", "film's_making": "The film is modelled by 7 cubic, periodic and stoichiometric cells of 150 atoms, with no surface and no hydrogen of their own. A learned potential cooled each from a melt, at 30 K/ps from 1,900 to 700 K, at no pressure. Most compositions were cooled more slowly, but those like this one then tend to crystallise. 1 more of this film's cells was dropped for beginning to crystallise. r²SCAN relaxed the cells to zero pressure, though a cube keeps a shear stress of about 1 GPa, and aged them: it put a vacancy (neutral, and +2) or a proton at each O, or a hydride beside each metal atom, relaxed, undid that and relaxed again, and kept any form that was over 0.04 eV lower with no O–O or metal–metal bond. A wider search can still find lower ones. A sputtered or ALD film isn't made so, and its structure may differ.", "known_errors": "At 34 sites r²SCAN's search was repeated with twice the effort and another seed. Of their 60 forms, 49 kept their energy within 0.05 eV. Seven came out lower, by up to 0.4 eV (about 30% of r²SCAN's gap), and four higher, by up to 0.75. Forms in five compositions were relaxed again in cells eight times as large, in r²SCAN at the lower cutoff and with no new search. Some bare vacancies then gave their electrons to the band, and fell by 0.4 to 1.5 eV (30% of r²SCAN's gap or more), so the small cell can hold forms that a film wouldn't. They were all three neutral ones whose filled level lay within 0.3 eV of the conduction edge, three of 13 from there to 0.7, and seven of nine at +1 within 0.6, but none of 13 deeper forms. With electrons kept at the defect, 39 levels moved by 0.05 eV (root mean square; 4% of that gap), and 81 formation energies by 0.06, but 20 others, in which more than five atoms move over 0.5 Å, by 0.18 (15%). At the same structures, 16 r²SCAN levels differed in VASP by 0.04 eV, and 40 formation energies by 0.07 (root mean squares; 3 and 5% of the gap). From each method's conduction edge, 29 levels lay on average 0.57 eV higher in r²SCAN than in the RPA with G₀W₀'s edge, and 0.40 higher in HSE06 (19 and 14% of G₀W₀'s gap). DD-PBE0's and HISS's differed from the RPA's by 2 and 5% of it (root mean squares), though their gaps are 17% wider. Those tests were made before the hydroxyl was searched at −1. With about twice the starts its energy stayed within 0.05 eV at 17 of 24 sites, fell at six, by up to 0.3 eV (about 25% of r²SCAN's gap), and rose at one, by 0.4. A site then also starts from the whole cell's other minima, which lowered about one in eight, by a median of 0.3 eV and up to 1.2. Others may be missed by as much. In cells eight times as large, 20 forms with two electrons trapped beside one H were relaxed again too. Five of the nine whose filled level lay over r²SCAN's conduction edge or within 0.3 eV of it gave them to the band, but none of 11 deeper ones. With their electrons kept, their levels moved by 0.05 eV (root mean square; 3% of r²SCAN's gap). With the hydroxyl, 13 r²SCAN levels differed in VASP by 0.02 eV (2% of the gap), and 11 lay on average 0.57 eV over the RPA's, HSE06's 0.36 over, DD-PBE0's 0.04 under and HISS's 0.06 over (19, 12, 1 and 2% of G₀W₀'s gap). The correction for images puts its whole charge at the H, which by a model of two point charges lowers its level by about 0.02 eV.", "lab_check": "We found no measured thermodynamic level or formation energy of this defect in an amorphous film, so those and their trends with composition are unchecked. r²SCAN and HSE06 make H a shallow donor in crystalline ZnO, In₂O₃ and β-Ga₂O₃, as H or muonium is observed to be, while DD-PBE0 and HISS put its (+1/−1) level 0.3 eV under β-Ga₂O₃'s conduction edge. In dense amorphous InGaZnO₄ each method makes the lowest H⁺ stabler than the lowest H⁻ up to the conduction edge, in all eight cells, and in HSE06 no neutral atom was stable at any of 58 sites, as measured carriers and muons imply. A hydroxyl beside two trapped electrons, which was searched after that check, is stabler than the cell's lowest H⁺ at the edge in one of them in DD-PBE0 and HISS, and in none in r²SCAN or HSE06. With no bar set, H⁻'s filled level there (at the 50 or so sites where it stood out from the valence band) was on average 27% shallower in HSE06 than a measured state that grows with H but may be OH's, and 3 to 6% deeper in HISS and DD-PBE0. Five of hydrogen's harmonic wavenumbers in crystalline ZnO and In₂O₃ were 5.3% from measured ones in r²SCAN (root mean square, with the stretches' anharmonicity taken out), which just misses our bar of 5%. HSE06's gap of amorphous InGaZnO₄ is 21% under measured ones, and DD-PBE0's and HISS's are 8 to 9% over.", "cell": {"atoms": "Ga12 Zn60 O78", "side_Å": 12.34, "film's_density_g/cm³": 5.27}, "site": "cell 5, site 128, an O that was chosen at random, apart from its cell's others", "cell's_gap_eV": {"r²SCAN": 1.3, "HSE06": 2.52, "DD-PBE0": 3.59, "HISS": 3.4, "HSE06, relaxed": 2.54}, "calculated_static_permittivity_in_the_correction": 11.1, "charges": [{"charge": "+1", "starting_structures": "59, of which 18 went to another place or bonding", "hydrogen_is": "a hydroxyl", "hydrogen": [{"nearest_O_Å": 0.977, "next_O_Å": 1.9, "between_those_O_Å": 2.83, "nearest_O's_metals": "Zn at 2.01 Å (4 O), Zn at 2.01 Å (4 O), Zn at 2.04 Å (4 O)", "Bader_charge_e": 0.6}], "from_the_chosen_site_Å": 3.17, "film's_change": {"furthest_move": "Zn by 0.71 Å", "move_over_0.5_Å": "3 Zn", "bonds_broken": "2 Zn–O", "bonds_made": "1 Zn–O"}, "atoms_within_3.5_Å_xyz": "H 0.00 0.00 0.00; O 0.25 0.47 0.82; O 0.24 -1.00 -1.60; Zn 2.06 -0.33 1.17; Zn -1.32 0.45 2.13; Zn 0.35 2.47 0.69; Zn 1.78 0.15 -1.93; O 1.41 -2.15 0.86; Ga 0.53 -2.66 -0.70; Zn -1.49 -0.71 -2.40; O 3.06 0.34 -0.42; O -2.92 0.78 1.20; O -0.02 3.13 -1.04; O -0.82 2.49 2.29", "H's_wavenumbers_cm⁻¹": [3485, 958, 889], "formation_energy_eV": {"r²SCAN": -0.81, "HSE06": -0.59, "DD-PBE0": -0.16, "HISS": -0.31, "HSE06, relaxed": -0.58}, "of_which_the_images'_correction_in_r²SCAN_eV": 0.13}, {"charge": "0", "searched_without": "any start from the hydroxyl beside trapped electrons, which with one electron may be a form too, and the lowest", "starting_structures": "2, of which 1 trapped their charge elsewhere in the film and 1 gave electrons to the conduction band", "no_form": "r²SCAN found none here, and the hybrids weren't tried."}, {"charge": "−1", "searched_as": "H⁻ on metal", "starting_structures": "45, of which 15 went to another place or bonding and 4 gave electrons to the conduction band", "hydrogen_is": "H on metal", "hydrogen": [{"nearest_O_Å": 2.488, "its_metals": "Zn at 1.61 Å (3 O), Zn at 1.71 Å (5 O)", "Bader_charge_e": -0.44}], "from_the_chosen_site_Å": 1.46, "film's_change": {"furthest_move": "O by 1.33 Å", "move_over_0.5_Å": "2 O and 1 Zn", "bonds_broken": "3 Zn–O", "bonds_made": "3 Zn–O"}, "atoms_within_3.5_Å_xyz": "H 0.00 0.00 0.00; Zn -0.35 1.56 -0.17; Zn 0.41 -1.37 -0.93; O 0.75 1.77 1.58; O -1.61 -1.73 -0.92; Zn 0.66 -1.49 2.10; O 1.07 -0.41 -2.58; O -1.32 -0.94 2.33; O 0.46 -2.74 0.74; Zn -1.11 1.08 2.44; Zn -2.46 -1.42 0.84; Ga 2.46 1.06 1.30; Ga 1.73 1.25 -2.08; O 0.41 2.45 -1.68; O -1.96 2.13 0.82; O 2.77 1.14 -0.55; O 2.68 -1.79 -0.76; O 2.57 -0.68 1.99", "H's_wavenumbers_cm⁻¹": [1819, 802, 518], "highest_filled_Kohn–Sham_level_with_over_8%_on_H,_where_near_or_over_the_valence_edge_eV": {"r²SCAN": -1.07, "HSE06": -2.12, "DD-PBE0": -3.18, "HISS": -2.96, "HSE06, relaxed": -2.15}, "formation_energy_eV": {"r²SCAN": 1.0, "HSE06": 0.81, "DD-PBE0": 0.34, "HISS": 0.4, "HSE06, relaxed": 0.8}, "of_which_the_images'_correction_in_r²SCAN_eV": 0.12, "to_add_for_a_free_energy_eV": {"for its H, against 0.05 bar of H₂": {"100 °C": 0.31}}}, {"charge": "−1", "searched_as": "a hydroxyl beside two trapped electrons", "starting_structures": "86, of which 25 gave electrons to the conduction band, 16 went to another place or bonding and 1 trapped their charge elsewhere in the film", "hydrogen_is": "a hydroxyl", "hydrogen": [{"nearest_O_Å": 0.98, "next_O_Å": 1.84, "between_those_O_Å": 2.78, "nearest_O's_metals": "Zn at 2.01 Å (4 O), Zn at 2.03 Å (3 O), Zn at 2.06 Å (4 O)", "Bader_charge_e": 0.6}], "trapped_electrons": {"of_the_highest_filled_level": "Ga with 3 O has 19% (and gains 0.73 e), Zn with 3 O has 16% (and gains 0.38 e)", "closest_of_those_metals": "Ga–Zn at 2.48 Å, against 3.13 in the perfect film"}, "from_the_chosen_site_Å": 3.22, "film's_change": {"furthest_move": "O by 1.88 Å", "move_over_0.5_Å": "3 O and 4 Zn", "bonds_broken": "1 Ga–O and 5 Zn–O", "bonds_made": "1 Ga–O and 4 Zn–O"}, "atoms_within_3.5_Å_xyz": "H 0.00 0.00 0.00; O 0.28 0.54 0.77; O 0.17 -1.00 -1.54; Zn 2.08 -0.29 1.13; Zn -1.25 0.48 2.15; Zn 1.61 0.33 -1.94; Zn 0.22 2.55 0.50; O 1.40 -2.14 0.88; Ga 0.54 -2.66 -0.69; Zn -1.54 -0.74 -2.34; O 3.00 0.28 -0.54; O -2.84 0.73 1.18; O -0.77 2.49 2.33", "H's_wavenumbers_cm⁻¹": [3424, 972, 948], "trapped_electrons'_Kohn–Sham_level_eV": {"r²SCAN": -0.66, "HSE06": -1.42, "DD-PBE0": -2.38, "HISS": -2.01, "HSE06, relaxed": -1.4}, "formation_energy_eV": {"r²SCAN": 0.74, "HSE06": 0.5, "DD-PBE0": 0.07, "HISS": 0.29, "HSE06, relaxed": 0.49}, "of_which_the_images'_correction_in_r²SCAN_eV": 0.07, "relaxed_at_+1,_in_r²SCAN_at_the_lower_cutoff": {"over_the_form_given_at_+1_eV": 2.03, "film's_furthest_atom_from_its_first_place_Å": 1.64}}], "level_(+1/−1)_from_the_conduction_edge_eV": {"r²SCAN": 0.77, "HSE06": 0.54, "DD-PBE0": 0.12, "HISS": 0.3, "HSE06, relaxed": 0.53}, "that_level_with_each_form_at_−1_eV": {"searched as H⁻ on metal": {"r²SCAN": 0.91, "HSE06": 0.7, "DD-PBE0": 0.25, "HISS": 0.35, "HSE06, relaxed": 0.69}, "searched as a hydroxyl beside two trapped electrons": {"r²SCAN": 0.77, "HSE06": 0.54, "DD-PBE0": 0.12, "HISS": 0.3, "HSE06, relaxed": 0.53}}, "stable_charge_at_the_conduction_edge,_before_any_hop": {"r²SCAN": "+1", "HSE06": "+1", "DD-PBE0": "+1", "HISS": "+1", "HSE06, relaxed": "+1"}, "those_methods_agree_on_it": true, "notes": ["In the first form at −1, the film doesn't go back once the defect is undone, but in r²SCAN stays 0.60 eV over where it began.", "In the second form at −1, the film doesn't go back once the defect is undone, but in r²SCAN stays 1.81 eV over where it began."], "note_on_the_runs": "A run of rough relaxations has up to four, with the time of all and the steps of the longest.", "run_times": ["rough r²SCAN relaxations of a search, in our DFT code, 57 runs (150 to 151 atoms): 60 to 1,894 s each on 4 vCPUs (AMD EPYC, Intel Xeon).", "relaxations with a learned potential, and not DFT, 2 runs (151 atoms): 6 to 7 s each on one shared H100.", "r²SCAN relaxation and single point, in our DFT code, 6 runs (150 to 151 atoms): 177 to 480 s each on 8 vCPUs (AMD EPYC, Intel Xeon).", "single points in HSE06, DD-PBE0, HISS, with the search for lower states, in our DFT code, 3 runs (151 atoms): 37 to 48 s each on one H100.", "HSE06 relaxation and single point, in our DFT code, 3 runs (151 atoms): 20 to 35 s each on one H100.", "r²SCAN force constants by finite differences, in our DFT code, 3 runs (151 atoms): 293 to 385 s each on 8 vCPUs (AMD EPYC, Intel Xeon).", "the molecule H₂ in each method, in our DFT code (2 atoms): 46 s on one H200.", "single points in HSE06, DD-PBE0, HISS, with the search for lower states, in our DFT code (150 atoms): 496 s on 16 vCPUs (AMD EPYC).", "HSE06 relaxation and single point, in our DFT code (150 atoms): 290 s on 16 vCPUs (AMD EPYC).", "single points in r²SCAN, HSE06, DD-PBE0, HISS, with the search for lower states, in our DFT code (150 atoms): 4,962 s on 16 vCPUs (Intel Xeon).", "single points in HSE06, with the search for lower states, in our DFT code (150 atoms): 33 s on one H100."]}